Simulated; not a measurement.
{"series": "Binding of C₅H₇O₂⁻, to give M(II) with 1 × acetylacetonate, at a net charge of +1", "what_changes": "the element M", "about": "These values are gathered from the members' own records, and the series may have further members that aren't given here. A pair of members is compared in the methods that have both. The methods disagree on it if two put it in opposite orders, each by more than any stated margin, and it's otherwise too close to tell if one is within that margin. Signs are counted likewise. A percentage is null where the mean size is within the margin. Agreement between methods doesn't show that they're right.", "quantities": [{"quantity": "log₁₀ K of binding, with 12 outer waters", "methods_and_checks": ["Single points in def2-TZVPD and SMD water, with any CCSD(T) in a local approximation (DLPNO) and near its basis limit, on B3LYP-D4's structures and vibrations of the lowest forms that a learned potential proposed, at 25 °C. Any CCSD(T) has ωB97M-V's outer waters. All methods share their arrangements, which scatter by about 6 kJ/mol a solute, so small differences between members may be chance. Against 553 binding constants that were measured, or follow from measured constants, ωB97M-V's values with 12 outer waters were 2.5 powers of ten off on average (50% of their mean size), with a mean error of +1.8. The other methods' average misses were: PBE0-D3(BJ) 3.3, r²SCAN-D4 2.9, CCSD(T) 2.5 (on 131). Between like-charged cases that differ only in the ion or the ligand, the 2741 changes were off by 67% of their measured mean size, and 92% of the 1754 of a power of ten or more had the right sign. Within one oxidation state, the 2708 changes were off by 67% of their measured mean size, and 92% of the 1736 of a power of ten or more had the right sign. The check of ωB97M-V, whose marks were 2 powers of ten, 50% and 85%, was missed."], "members": [{"member": "Mg", "note": "[Mg(H₂O)₆]²⁺ + C₅H₇O₂⁻ ⇌ [Mg(C₅H₇O₂)(H₂O)₄]⁺ + 2 H₂O.", "ωB97M-V": 8.6, "PBE0-D3(BJ)": 9.5, "r²SCAN-D4": 8.8}, {"member": "Ca", "note": "[Ca(H₂O)₈]²⁺ + C₅H₇O₂⁻ ⇌ [Ca(C₅H₇O₂)(H₂O)₅]⁺ + 3 H₂O.", "ωB97M-V": 6.2, "PBE0-D3(BJ)": 9.2, "r²SCAN-D4": 7.5}, {"member": "Mn", "note": "[Mn(H₂O)₆]²⁺ + C₅H₇O₂⁻ ⇌ [Mn(C₅H₇O₂)(H₂O)₄]⁺ + 2 H₂O.", "ωB97M-V": 7.4, "PBE0-D3(BJ)": 8.0, "r²SCAN-D4": 8.2}, {"member": "Fe", "note": "[Fe(H₂O)₆]²⁺ + C₅H₇O₂⁻ ⇌ [Fe(C₅H₇O₂)(H₂O)₄]⁺ + 2 H₂O.", "ωB97M-V": 9.5, "PBE0-D3(BJ)": 10.4, "r²SCAN-D4": 11.8}, {"member": "Co", "note": "[Co(H₂O)₆]²⁺ + C₅H₇O₂⁻ ⇌ [Co(C₅H₇O₂)(H₂O)₄]⁺ + 2 H₂O.", "ωB97M-V": 7.8, "PBE0-D3(BJ)": 9.5, "r²SCAN-D4": 9.4}, {"member": "Ni", "note": "[Ni(H₂O)₆]²⁺ + C₅H₇O₂⁻ ⇌ [Ni(C₅H₇O₂)(H₂O)₄]⁺ + 2 H₂O.", "ωB97M-V": 9.8, "PBE0-D3(BJ)": 10.9, "r²SCAN-D4": 10.6}, {"member": "Cu", "note": "[Cu(H₂O)₆]²⁺ + C₅H₇O₂⁻ ⇌ [Cu(C₅H₇O₂)(H₂O)₄]⁺ + 2 H₂O.", "ωB97M-V": 11.8, "PBE0-D3(BJ)": 12.9, "r²SCAN-D4": 13.4}, {"member": "Zn", "note": "[Zn(H₂O)₆]²⁺ + C₅H₇O₂⁻ ⇌ [Zn(C₅H₇O₂)(H₂O)₄]⁺ + 2 H₂O.", "ωB97M-V": 8.5, "PBE0-D3(BJ)": 9.7, "r²SCAN-D4": 8.7, "CCSD(T)": 8.8}, {"member": "Sr", "note": "[Sr(H₂O)₉]²⁺ + C₅H₇O₂⁻ ⇌ [Sr(C₅H₇O₂)(H₂O)₆]⁺ + 3 H₂O.", "ωB97M-V": 4.0, "PBE0-D3(BJ)": 6.6, "r²SCAN-D4": 4.6}, {"member": "Ru", "note": "[Ru(H₂O)₆]²⁺ + C₅H₇O₂⁻ ⇌ [Ru(C₅H₇O₂)(H₂O)₄]⁺ + 2 H₂O. Its record lists a doubt.", "ωB97M-V": 12.2, "PBE0-D3(BJ)": 15.8, "r²SCAN-D4": 17.4, "CCSD(T)": 13.8}, {"member": "Pd", "note": "[Pd(H₂O)₄]²⁺ + C₅H₇O₂⁻ ⇌ [Pd(C₅H₇O₂)(H₂O)₂]⁺ + 2 H₂O. Its record lists a doubt.", "ωB97M-V": 14.6, "PBE0-D3(BJ)": 17.0, "r²SCAN-D4": 17.4, "CCSD(T)": 16.8}, {"member": "Cd", "note": "[Cd(H₂O)₇]²⁺ + C₅H₇O₂⁻ ⇌ [Cd(C₅H₇O₂)(H₂O)₄]⁺ + 3 H₂O.", "ωB97M-V": 5.6, "PBE0-D3(BJ)": 8.0, "r²SCAN-D4": 6.0}, {"member": "Sn", "note": "[Sn(H₂O)₅]²⁺ + C₅H₇O₂⁻ ⇌ [Sn(C₅H₇O₂)(H₂O)₂]⁺ + 3 H₂O.", "ωB97M-V": 8.4, "PBE0-D3(BJ)": 9.7, "r²SCAN-D4": 7.7, "CCSD(T)": 10.5}, {"member": "Ba", "note": "[Ba(H₂O)₉]²⁺ + C₅H₇O₂⁻ ⇌ [Ba(C₅H₇O₂)(H₂O)₇]⁺ + 2 H₂O.", "ωB97M-V": 4.7, "PBE0-D3(BJ)": 6.6, "r²SCAN-D4": 5.8}, {"member": "Pt", "note": "[Pt(H₂O)₄]²⁺ + C₅H₇O₂⁻ ⇌ [Pt(C₅H₇O₂)(H₂O)₂]⁺ + 2 H₂O.", "ωB97M-V": 13.7, "PBE0-D3(BJ)": 15.8, "r²SCAN-D4": 15.7, "CCSD(T)": 15.7}, {"member": "Hg", "note": "[Hg(H₂O)₆]²⁺ + C₅H₇O₂⁻ ⇌ [Hg(C₅H₇O₂)(H₂O)₃]⁺ + 3 H₂O.", "ωB97M-V": 12.6, "PBE0-D3(BJ)": 15.5, "r²SCAN-D4": 12.4, "CCSD(T)": 19.1}, {"member": "Pb", "note": "[Pb(H₂O)₆]²⁺ + C₅H₇O₂⁻ ⇌ [Pb(C₅H₇O₂)(H₂O)₃]⁺ + 3 H₂O.", "ωB97M-V": 7.7, "PBE0-D3(BJ)": 8.4, "r²SCAN-D4": 7.6}], "agreement": {"margin": 0.5, "all methods": {"on_each_member's_sign": {"agree": 17, "disagree": 0}, "on_each_pair's_order": {"agree": 106, "disagree": 11, "too_close_to_tell": 19}}, "PBE0-D3(BJ) against ωB97M-V": {"on_each_member's_sign": {"agree": 17, "disagree": 0}, "on_each_pair's_order": {"agree": 113, "disagree": 2, "too_close_to_tell": 21}, "mean_difference": 1.79, "mean_absolute_difference_as_percent_of_the_mean_size": 19.9, "mean_absolute_difference_in_changes_between_members_as_percent_of_their_mean_size": 29.2}, "r²SCAN-D4 against ωB97M-V": {"on_each_member's_sign": {"agree": 17, "disagree": 0}, "on_each_pair's_order": {"agree": 115, "disagree": 5, "too_close_to_tell": 16}, "mean_difference": 1.17, "mean_absolute_difference_as_percent_of_the_mean_size": 14.3, "mean_absolute_difference_in_changes_between_members_as_percent_of_their_mean_size": 41.4}, "CCSD(T) against ωB97M-V": {"on_each_member's_sign": {"agree": 6, "disagree": 0}, "on_each_pair's_order": {"agree": 11, "disagree": 2, "too_close_to_tell": 2}, "mean_difference": 2.45, "mean_absolute_difference_as_percent_of_the_mean_size": 21.0, "mean_absolute_difference_in_changes_between_members_as_percent_of_their_mean_size": 70.0}}}, {"quantity": "log₁₀ K of binding, with no outer waters", "methods_and_checks": ["Single points in def2-TZVPD and SMD water, with any CCSD(T) in a local approximation (DLPNO) and near its basis limit, on B3LYP-D4's structures and vibrations of the lowest forms that a learned potential proposed, at 25 °C. Each species' form was chosen by ωB97M-V, allowing for outer waters, and so needn't be its lowest without them, or in another method. Against 553 binding constants that were measured, or follow from measured constants, ωB97M-V's values with no outer waters were 9.3 powers of ten off on average (185% of their mean size), with a mean error of +9.3. The other methods' average misses were: PBE0-D3(BJ) 10.0, r²SCAN-D4 10.1, LC-ωPBE-D3(BJ) 10.4, CCSD(T) 9.1 (on 188). Between like-charged cases that differ only in the ion or the ligand, the 2741 changes were off by 121% of their measured mean size, and 93% of the 1754 of a power of ten or more had the right sign. Within one oxidation state, the 2708 changes were off by 120% of their measured mean size, and 93% of the 1736 of a power of ten or more had the right sign. The check of ωB97M-V, whose marks were 2 powers of ten, 50% and 85%, was missed."], "members": [{"member": "Mg", "note": "[Mg(H₂O)₆]²⁺ + C₅H₇O₂⁻ ⇌ [Mg(C₅H₇O₂)(H₂O)₄]⁺ + 2 H₂O.", "ωB97M-V": 12.5, "PBE0-D3(BJ)": 12.3, "r²SCAN-D4": 11.9, "LC-ωPBE-D3(BJ)": 12.9}, {"member": "Ca", "note": "[Ca(H₂O)₉]²⁺ + C₅H₇O₂⁻ ⇌ [Ca(C₅H₇O₂)(H₂O)₅]⁺ + 4 H₂O.", "ωB97M-V": 13.2, "PBE0-D3(BJ)": 14.0, "r²SCAN-D4": 12.4, "LC-ωPBE-D3(BJ)": 15.2}, {"member": "Mn", "note": "[Mn(H₂O)₆]²⁺ + C₅H₇O₂⁻ ⇌ [Mn(C₅H₇O₂)(H₂O)₄]⁺ + 2 H₂O.", "ωB97M-V": 13.4, "PBE0-D3(BJ)": 13.5, "r²SCAN-D4": 13.6, "LC-ωPBE-D3(BJ)": 14.0}, {"member": "Fe", "note": "[Fe(H₂O)₆]²⁺ + C₅H₇O₂⁻ ⇌ [Fe(C₅H₇O₂)(H₂O)₄]⁺ + 2 H₂O.", "ωB97M-V": 14.8, "PBE0-D3(BJ)": 15.3, "r²SCAN-D4": 16.9, "LC-ωPBE-D3(BJ)": 15.6}, {"member": "Co", "note": "[Co(H₂O)₆]²⁺ + C₅H₇O₂⁻ ⇌ [Co(C₅H₇O₂)(H₂O)₄]⁺ + 2 H₂O.", "ωB97M-V": 14.4, "PBE0-D3(BJ)": 14.4, "r²SCAN-D4": 15.3, "LC-ωPBE-D3(BJ)": 15.1}, {"member": "Ni", "note": "[Ni(H₂O)₆]²⁺ + C₅H₇O₂⁻ ⇌ [Ni(C₅H₇O₂)(H₂O)₄]⁺ + 2 H₂O.", "ωB97M-V": 16.3, "PBE0-D3(BJ)": 16.4, "r²SCAN-D4": 17.2, "LC-ωPBE-D3(BJ)": 17.3}, {"member": "Cu", "note": "[Cu(H₂O)₆]²⁺ + C₅H₇O₂⁻ ⇌ [Cu(C₅H₇O₂)(H₂O)₄]⁺ + 2 H₂O.", "ωB97M-V": 20.0, "PBE0-D3(BJ)": 20.6, "r²SCAN-D4": 22.3, "LC-ωPBE-D3(BJ)": 21.6}, {"member": "Zn", "note": "[Zn(H₂O)₆]²⁺ + C₅H₇O₂⁻ ⇌ [Zn(C₅H₇O₂)(H₂O)₄]⁺ + 2 H₂O.", "ωB97M-V": 14.0, "PBE0-D3(BJ)": 13.8, "r²SCAN-D4": 13.8, "LC-ωPBE-D3(BJ)": 14.6, "CCSD(T)": 14.4}, {"member": "Sr", "note": "[Sr(H₂O)₉]²⁺ + C₅H₇O₂⁻ ⇌ [Sr(C₅H₇O₂)(H₂O)₆]⁺ + 3 H₂O.", "ωB97M-V": 7.9, "PBE0-D3(BJ)": 8.4, "r²SCAN-D4": 7.3, "LC-ωPBE-D3(BJ)": 8.9}, {"member": "Ru", "note": "[Ru(H₂O)₆]²⁺ + C₅H₇O₂⁻ ⇌ [Ru(C₅H₇O₂)(H₂O)₄]⁺ + 2 H₂O. Its record lists a doubt.", "ωB97M-V": 18.4, "PBE0-D3(BJ)": 20.7, "r²SCAN-D4": 23.2, "LC-ωPBE-D3(BJ)": 19.4, "CCSD(T)": 20.0}, {"member": "Pd", "note": "[Pd(H₂O)₄]²⁺ + C₅H₇O₂⁻ ⇌ [Pd(C₅H₇O₂)(H₂O)₂]⁺ + 2 H₂O. Its record lists a doubt.", "ωB97M-V": 27.2, "PBE0-D3(BJ)": 29.0, "r²SCAN-D4": 30.8, "LC-ωPBE-D3(BJ)": 28.1, "CCSD(T)": 29.5}, {"member": "Cd", "note": "[Cd(H₂O)₇]²⁺ + C₅H₇O₂⁻ ⇌ [Cd(C₅H₇O₂)(H₂O)₅]⁺ + 2 H₂O.", "ωB97M-V": 9.2, "PBE0-D3(BJ)": 9.4, "r²SCAN-D4": 9.1, "LC-ωPBE-D3(BJ)": 9.8}, {"member": "Sn", "note": "[Sn(H₂O)₅]²⁺ + C₅H₇O₂⁻ ⇌ [Sn(C₅H₇O₂)(H₂O)₂]⁺ + 3 H₂O.", "ωB97M-V": 21.1, "PBE0-D3(BJ)": 20.9, "r²SCAN-D4": 20.2, "LC-ωPBE-D3(BJ)": 22.8, "CCSD(T)": 23.1}, {"member": "Ba", "note": "[Ba(H₂O)₉]²⁺ + C₅H₇O₂⁻ ⇌ [Ba(C₅H₇O₂)(H₂O)₇]⁺ + 2 H₂O.", "ωB97M-V": 5.1, "PBE0-D3(BJ)": 5.3, "r²SCAN-D4": 4.9, "LC-ωPBE-D3(BJ)": 5.0}, {"member": "Pt", "note": "[Pt(H₂O)₄]²⁺ + C₅H₇O₂⁻ ⇌ [Pt(C₅H₇O₂)(H₂O)₂]⁺ + 2 H₂O.", "ωB97M-V": 28.1, "PBE0-D3(BJ)": 29.9, "r²SCAN-D4": 31.3, "LC-ωPBE-D3(BJ)": 29.0, "CCSD(T)": 30.1}, {"member": "Hg", "note": "[Hg(H₂O)₆]²⁺ + C₅H₇O₂⁻ ⇌ [Hg(C₅H₇O₂)(H₂O)₃]⁺ + 3 H₂O.", "ωB97M-V": 20.3, "PBE0-D3(BJ)": 22.3, "r²SCAN-D4": 19.4, "LC-ωPBE-D3(BJ)": 23.1, "CCSD(T)": 26.8}, {"member": "Pb", "note": "[Pb(H₂O)₆]²⁺ + C₅H₇O₂⁻ ⇌ [Pb(C₅H₇O₂)(H₂O)₃]⁺ + 3 H₂O.", "ωB97M-V": 13.8, "PBE0-D3(BJ)": 14.1, "r²SCAN-D4": 13.4, "LC-ωPBE-D3(BJ)": 15.0, "CCSD(T)": 15.2}], "agreement": {"margin": 0.5, "all methods": {"on_each_member's_sign": {"agree": 17, "disagree": 0}, "on_each_pair's_order": {"agree": 116, "disagree": 8, "too_close_to_tell": 12}}, "PBE0-D3(BJ) against ωB97M-V": {"on_each_member's_sign": {"agree": 17, "disagree": 0}, "on_each_pair's_order": {"agree": 121, "disagree": 1, "too_close_to_tell": 14}, "mean_difference": 0.624, "mean_absolute_difference_as_percent_of_the_mean_size": 4.4, "mean_absolute_difference_in_changes_between_members_as_percent_of_their_mean_size": 12.9}, "r²SCAN-D4 against ωB97M-V": {"on_each_member's_sign": {"agree": 17, "disagree": 0}, "on_each_pair's_order": {"agree": 122, "disagree": 4, "too_close_to_tell": 10}, "mean_difference": 0.782, "mean_absolute_difference_as_percent_of_the_mean_size": 8.4, "mean_absolute_difference_in_changes_between_members_as_percent_of_their_mean_size": 27.8}, "LC-ωPBE-D3(BJ) against ωB97M-V": {"on_each_member's_sign": {"agree": 17, "disagree": 0}, "on_each_pair's_order": {"agree": 124, "disagree": 1, "too_close_to_tell": 11}, "mean_difference": 1.04, "mean_absolute_difference_as_percent_of_the_mean_size": 6.6, "mean_absolute_difference_in_changes_between_members_as_percent_of_their_mean_size": 10.4}, "CCSD(T) against ωB97M-V": {"on_each_member's_sign": {"agree": 7, "disagree": 0}, "on_each_pair's_order": {"agree": 19, "disagree": 1, "too_close_to_tell": 1}, "mean_difference": 2.31, "mean_absolute_difference_as_percent_of_the_mean_size": 11.3, "mean_absolute_difference_in_changes_between_members_as_percent_of_their_mean_size": 28.5}}}, {"quantity": "the product's shortest bond from the centre to that ligand, in Å", "methods_and_checks": ["B3LYP-D4 in C-PCM water, with no outer waters. Each species' form was chosen by ωB97M-V, allowing for outer waters, and so needn't be its lowest without them, or in another method."], "members": [{"member": "Mg", "note": "In [Mg(C₅H₇O₂)(H₂O)₄]⁺.", "B3LYP-D4": 2.014}, {"member": "Ca", "note": "In [Ca(C₅H₇O₂)(H₂O)₅]⁺.", "B3LYP-D4": 2.329}, {"member": "Mn", "note": "In [Mn(C₅H₇O₂)(H₂O)₄]⁺.", "B3LYP-D4": 2.104}, {"member": "Fe", "note": "In [Fe(C₅H₇O₂)(H₂O)₄]⁺.", "B3LYP-D4": 2.035}, {"member": "Co", "note": "In [Co(C₅H₇O₂)(H₂O)₄]⁺.", "B3LYP-D4": 2.019}, {"member": "Ni", "note": "In [Ni(C₅H₇O₂)(H₂O)₄]⁺.", "B3LYP-D4": 1.997}, {"member": "Cu", "note": "In [Cu(C₅H₇O₂)(H₂O)₄]⁺.", "B3LYP-D4": 1.937}, {"member": "Zn", "note": "In [Zn(C₅H₇O₂)(H₂O)₄]⁺.", "B3LYP-D4": 2.027}, {"member": "Sr", "note": "In [Sr(C₅H₇O₂)(H₂O)₆]⁺.", "B3LYP-D4": 2.484}, {"member": "Ru", "note": "In [Ru(C₅H₇O₂)(H₂O)₄]⁺.", "B3LYP-D4": 2.021}, {"member": "Pd", "note": "In [Pd(C₅H₇O₂)(H₂O)₂]⁺.", "B3LYP-D4": 1.965}, {"member": "Cd", "note": "In [Cd(C₅H₇O₂)(H₂O)₅]⁺.", "B3LYP-D4": 2.321}, {"member": "Sn", "note": "In [Sn(C₅H₇O₂)(H₂O)₂]⁺.", "B3LYP-D4": 2.163}, {"member": "Ba", "note": "In [Ba(C₅H₇O₂)(H₂O)₇]⁺.", "B3LYP-D4": 2.702}, {"member": "Pt", "note": "In [Pt(C₅H₇O₂)(H₂O)₂]⁺.", "B3LYP-D4": 1.973}, {"member": "Hg", "note": "In [Hg(C₅H₇O₂)(H₂O)₃]⁺.", "B3LYP-D4": 2.142}, {"member": "Pb", "note": "In [Pb(C₅H₇O₂)(H₂O)₃]⁺.", "B3LYP-D4": 2.355}]}]}